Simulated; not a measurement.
{"layers_of": "Rh", "formula": "Rh", "series": "Only the coverage changes.", "face": "Rh(100)", "about": "Part of a network of reactions for the thermal atomic layer deposition of Rh on itself. The slab was cut from the crystal at rev-vdW-DF2's lattice (a = 3.811 Å), and is 7.6 Å thick, with its lowest 60% of atoms held. In rev-vdW-DF2 its surface energy is 14% above that of the lowest face that was tried, (111). In rev-vdW-DF2's tests of this slab with Cl, CO and an adatom, a finer k-mesh than the energies' moved an energy of adsorption by up to 0.01 eV (0.6%), a wider cell (where the site was the same) by 0.007 eV (0.4%), and more held layers by 0.02 eV (1.1%), where the percentages are of those energies' mean size.", "method": "Plane-wave PAW DFT in our DFT code. rev-vdW-DF2 made the structures and vibrations, from starts that learned potentials proposed, and r²SCAN+rVV10, optB88-vdW and RPBE are single points on those structures. optB88-vdW is close kin to rev-vdW-DF2, so their agreement shows little. RPBE has no dispersion, so it binds large fragments too weakly, to the slab and to each other. A star marks what is adsorbed. Energies are electronic, with no zero-point energy unless they say so. PET-MAD ran with D3 dispersion. The slab is Rh80, with its lowest 48 atoms held, in a cell of 1.16 nm² by 25 Å, with a dipole correction. Its k-mesh is 2×2 shifted for structures and 3×3 for energies, which are extrapolated from a Gaussian smearing of 0.2 eV. Each energy had a search for lower electronic states. rev-vdW-DF2's also tested for a magnet, and the other methods have spin only where it found one. Each layer is the lowest that was found with every copy whole and touching the slab, and with no atom of the slab over about 1.8 Å from its site. It has to repeat with the cell, so an order that doesn't fit is missed. Copies may not come within bonding distance, of about 1.25 single bonds, except by metal, Si or B atoms, or as bare P. Nothing here tests a layer against breaking up, or against a compound of the film.", "known_errors": ["Against 9 binding energies of H, O and small molecules on Ru, Rh and Ir, derived from measurements, the mean absolute error was 0.33 eV (29% of the mean size) in rev-vdW-DF2, 0.49 (43%) in r²SCAN+rVV10, 0.33 (29%) in optB88-vdW and 0.29 (25%) in RPBE. In rev-vdW-DF2, all of them were too strong. RPBE's error is mostly that of NH₃ and two alkanes, which it binds too weakly or not at all. In rev-vdW-DF2, 7 differences between them of over 0.2 eV (0.61 on average) were 25% off, and 100% had the right sign. So rev-vdW-DF2 missed our pass mark (0.2 eV and 25%, with differences under 50% off and 85% right in sign). Trends between faces are barely tested. No measured case had a halogen, a precursor or a large ligand, or was on Mo or a compound.", "Against the 7 densest layers seen in vacuum on Ru and Rh, the mean absolute error was 0.10 of a layer (17% of the mean size) in rev-vdW-DF2, 0.14 (23%) in r²SCAN+rVV10, 0.10 (17%) in optB88-vdW and 0.08 (14%) in RPBE. Ours end where one more molecule binds by under 30 kT, partly at assumed temperatures, and Cl's and Br's were 56% and 31% too dense in rev-vdW-DF2, though slow sticking may limit the measured ones. Against 2 measured falls of binding with coverage on Ru, the mean absolute error was 0.18 eV (41% of the mean size) in rev-vdW-DF2, 0.15 (34%) in r²SCAN+rVV10, 0.18 (40%) in optB88-vdW and 0.07 (16%) in RPBE. So rev-vdW-DF2 met our pass mark (20% in the layers, and 0.2 eV and 50% in the falls). No measured case was of a large ligand, or on Mo or a compound.", "For 42 random fragments and faces, a search twice as long from another seed differed by 0.010 eV a copy on average over 216 counts (4% of their mean change with coverage), and 0.24 at worst, where no atom of the slab had moved by over 0.8 Å. Where one had, it was 0.037 eV a copy on average over 69 counts (11% of their mean change with coverage), and 0.23 at worst.", "In 54 random cases with no spin in the narrower cells, VASP's r²SCAN+rVV10 gave the changes in a copy's mean energy with coverage within 0.011 eV of this program's on average (2.4% of their mean size), and 0.05 eV at worst."], "search": "At each count the learned potential PET-MAD began 64 to 80 relaxations, of ordered and random arrangements and of changes to the lowest. Another learned potential also ranked the lowest, with short anneals. DFT relaxed up to 4 of each count, and a lower one may exist.", "reaction": "Rh(solid) → Rh*", "how_to_read": "A further copy's energy is the mean for those added since the row before. Structures have z from the clean slab's highest atom. Only the last listed copy vibrates, with everything else still, and it needn't be a typical one.", "clean_face_in_rev-vdW-DF2": {"sides_Å": [[10.78, 0.0], [0.0, 10.78]], "repeats_of_its_smallest_cell": 16, "work_function_eV": 5.37, "highest_atoms_Å": "Rh 1.35 1.35 -1.82; Rh 1.35 4.04 -1.82; Rh 1.35 6.74 -1.82; Rh 1.35 9.43 -1.82; Rh 4.04 1.35 -1.82; Rh 4.04 4.04 -1.82; Rh 4.04 6.74 -1.82; Rh 4.04 9.43 -1.82; Rh 6.74 1.35 -1.82; Rh 6.74 4.04 -1.82; Rh 6.74 6.74 -1.82; Rh 6.74 9.43 -1.82; Rh 9.43 1.35 -1.82; Rh 9.43 4.04 -1.82; Rh 9.43 6.74 -1.82; Rh 9.43 9.43 -1.82; Rh 0.00 0.00 0.00; Rh 0.00 2.70 0.00; Rh 0.00 5.39 0.00; Rh 0.00 8.09 0.00; Rh 2.70 0.00 0.00; Rh 2.70 2.70 0.00; Rh 2.70 5.39 0.00; Rh 2.70 8.09 0.00; Rh 5.39 0.00 0.00; Rh 5.39 2.70 0.00; Rh 5.39 5.39 0.00; Rh 5.39 8.09 0.00; Rh 8.09 0.00 0.00; Rh 8.09 2.69 0.00; Rh 8.08 5.39 0.00; Rh 8.09 8.09 0.00"}, "layers": [{"copies": 1, "per_nm²": 0.9, "each_further_copy_eV": {"rev-vdW-DF2": 0.83, "r²SCAN+rVV10": 0.84, "optB88-vdW": 0.76, "RPBE": 0.67, "range": "0.17 eV, 22% of their mean size (0.08 eV without RPBE)", "signs": "agree"}, "in_rev-vdW-DF2": {"copies_by_their_bonds": {"Rh to 4 Rh": 1}, "bonds_to_the_slab_Å": {"Rh–Rh": "2.53"}, "mean_bader_charge_e": -0.02, "work_function_eV": 5.12, "largest_move_of_a_slab_atom_Å": 0.06, "the_last_copy's_wavenumbers_cm-1": "110 110 177", "structure_Å": "Rh 4.04 9.43 1.68"}}, {"copies": 4, "per_nm²": 3.4, "each_further_copy_eV": {"rev-vdW-DF2": 0.23, "r²SCAN+rVV10": 0.2, "optB88-vdW": 0.21, "RPBE": 0.17, "range": "0.06 eV, 30% of their mean size (0.03 eV without RPBE)", "signs": "agree"}, "mean_of_all_copies_eV": {"rev-vdW-DF2": 0.38, "r²SCAN+rVV10": 0.36, "optB88-vdW": 0.35, "RPBE": 0.29}, "in_rev-vdW-DF2": {"copies_by_their_bonds": {"Rh to 4 Rh": 4}, "bonds_to_the_slab_Å": {"Rh–Rh": "2.56"}, "to_the_nearest_other_copy_Å": "2.69", "contacts_of_bonding_length_between_copies": {"Rh–Rh": 4}, "mean_bader_charge_e": -0.06, "work_function_eV": 5.07, "largest_move_of_a_slab_atom_Å": 0.11, "the_last_copy's_wavenumbers_cm-1": "130 148 167", "structure_Å": "Rh 9.43 1.35 1.73; Rh 9.43 4.04 1.73; Rh 9.43 6.74 1.73; Rh 9.43 9.43 1.73"}}, {"copies": 6, "per_nm²": 5.2, "each_further_copy_eV": {"rev-vdW-DF2": 0.31, "r²SCAN+rVV10": 0.34, "optB88-vdW": 0.29, "RPBE": 0.27, "range": "0.07 eV, 23% of their mean size (0.05 eV without RPBE)", "signs": "agree"}, "mean_of_all_copies_eV": {"rev-vdW-DF2": 0.36, "r²SCAN+rVV10": 0.36, "optB88-vdW": 0.33, "RPBE": 0.29}, "in_rev-vdW-DF2": {"copies_by_their_bonds": {"Rh to 4 Rh": 6}, "bonds_to_the_slab_Å": {"Rh–Rh": "2.57 to 2.62"}, "to_the_nearest_other_copy_Å": "2.64 to 2.69", "contacts_of_bonding_length_between_copies": {"Rh–Rh": 7}, "mean_bader_charge_e": -0.05, "work_function_eV": 5.02, "largest_move_of_a_slab_atom_Å": 0.12, "the_last_copy's_wavenumbers_cm-1": "121 139 162", "structure_Å": "Rh 9.47 1.34 1.79; Rh 9.47 4.05 1.79; Rh 9.44 6.74 1.76; Rh 9.44 9.43 1.76; Rh 1.33 1.38 1.78; Rh 1.33 4.02 1.78"}}, {"copies": 8, "per_nm²": 6.9, "each_further_copy_eV": {"rev-vdW-DF2": -0.18, "r²SCAN+rVV10": -0.17, "optB88-vdW": -0.17, "RPBE": -0.16, "range": "0.02 eV, 12% of their mean size (0.01 eV without RPBE)", "signs": "agree"}, "mean_of_all_copies_eV": {"rev-vdW-DF2": 0.22, "r²SCAN+rVV10": 0.23, "optB88-vdW": 0.2, "RPBE": 0.17}, "in_rev-vdW-DF2": {"copies_by_their_bonds": {"Rh to 4 Rh": 8}, "bonds_to_the_slab_Å": {"Rh–Rh": "2.62"}, "to_the_nearest_other_copy_Å": "2.63 to 2.64", "contacts_of_bonding_length_between_copies": {"Rh–Rh": 12}, "mean_bader_charge_e": -0.05, "work_function_eV": 5.12, "largest_move_of_a_slab_atom_Å": 0.11, "the_last_copy's_wavenumbers_cm-1": "134 146 163", "structure_Å": "Rh 9.43 1.38 1.81; Rh 1.35 4.01 1.82; Rh 6.74 4.01 1.81; Rh 1.35 1.38 1.81; Rh 6.74 1.38 1.81; Rh 4.04 4.01 1.81; Rh 4.04 1.38 1.81; Rh 9.43 4.01 1.81"}}, {"copies": 10, "per_nm²": 8.6, "each_further_copy_eV": {"rev-vdW-DF2": 0.12, "r²SCAN+rVV10": 0.1, "optB88-vdW": 0.11, "RPBE": 0.11, "range": "0.02 eV, 18% of their mean size (0.02 eV without RPBE)", "signs": "agree"}, "mean_of_all_copies_eV": {"rev-vdW-DF2": 0.2, "r²SCAN+rVV10": 0.2, "optB88-vdW": 0.19, "RPBE": 0.16}, "in_rev-vdW-DF2": {"copies_by_their_bonds": {"Rh to 4 Rh": 10}, "bonds_to_the_slab_Å": {"Rh–Rh": "2.57 to 2.64"}, "to_the_nearest_other_copy_Å": "2.63 to 2.70", "contacts_of_bonding_length_between_copies": {"Rh–Rh": 15}, "mean_bader_charge_e": -0.05, "work_function_eV": 5.09, "largest_move_of_a_slab_atom_Å": 0.11, "the_last_copy's_wavenumbers_cm-1": "147 148 160", "structure_Å": "Rh 1.36 9.41 1.83; Rh 6.73 9.41 1.83; Rh 9.43 6.73 1.84; Rh 1.36 6.76 1.83; Rh 6.73 6.76 1.83; Rh 9.43 4.03 1.79; Rh 4.04 9.40 1.82; Rh 4.04 6.77 1.82; Rh 9.43 1.36 1.79; Rh 9.43 9.44 1.84"}}, {"copies": 12, "per_nm²": 10.3, "each_further_copy_eV": {"rev-vdW-DF2": -0.18, "r²SCAN+rVV10": -0.16, "optB88-vdW": -0.17, "RPBE": -0.14, "range": "0.04 eV, 25% of their mean size (0.02 eV without RPBE)", "signs": "agree"}, "mean_of_all_copies_eV": {"rev-vdW-DF2": 0.14, "r²SCAN+rVV10": 0.14, "optB88-vdW": 0.13, "RPBE": 0.11}, "in_rev-vdW-DF2": {"copies_by_their_bonds": {"Rh to 4 Rh": 12}, "bonds_to_the_slab_Å": {"Rh–Rh": "2.61 to 2.65"}, "to_the_nearest_other_copy_Å": "2.64", "contacts_of_bonding_length_between_copies": {"Rh–Rh": 20}, "mean_bader_charge_e": -0.05, "work_function_eV": 5.11, "largest_move_of_a_slab_atom_Å": 0.1, "the_last_copy's_wavenumbers_cm-1": "152 159 162", "structure_Å": "Rh 6.68 9.43 1.86; Rh 6.68 6.74 1.86; Rh 6.68 4.04 1.86; Rh 6.68 1.35 1.86; Rh 1.40 6.74 1.86; Rh 1.40 4.04 1.86; Rh 1.40 1.35 1.86; Rh 1.40 9.43 1.86; Rh 4.04 6.74 1.85; Rh 4.04 4.04 1.85; Rh 4.04 1.35 1.85; Rh 4.04 9.43 1.85"}}, {"copies": 14, "per_nm²": 12.0, "each_further_copy_eV": {"rev-vdW-DF2": -0.27, "r²SCAN+rVV10": -0.28, "optB88-vdW": -0.25, "RPBE": -0.21, "range": "0.07 eV, 28% of their mean size (0.03 eV without RPBE)", "signs": "agree"}, "mean_of_all_copies_eV": {"rev-vdW-DF2": 0.08, "r²SCAN+rVV10": 0.08, "optB88-vdW": 0.07, "RPBE": 0.07}, "in_rev-vdW-DF2": {"copies_by_their_bonds": {"Rh to 4 Rh": 14}, "bonds_to_the_slab_Å": {"Rh–Rh": "2.62 to 2.65"}, "to_the_nearest_other_copy_Å": "2.64 to 2.70", "contacts_of_bonding_length_between_copies": {"Rh–Rh": 25}, "mean_bader_charge_e": -0.04, "work_function_eV": 5.21, "largest_move_of_a_slab_atom_Å": 0.11, "the_last_copy's_wavenumbers_cm-1": "128 148 165", "structure_Å": "Rh 6.74 6.76 1.87; Rh 3.99 4.04 1.87; Rh 9.48 4.04 1.88; Rh 4.05 6.73 1.88; Rh 9.43 6.73 1.88; Rh 9.48 1.35 1.88; Rh 6.74 9.41 1.87; Rh 1.35 4.04 1.87; Rh 4.05 9.44 1.88; Rh 9.43 9.43 1.88; Rh 1.35 6.74 1.88; Rh 1.35 1.35 1.87; Rh 1.35 9.43 1.88; Rh 3.99 1.35 1.87"}}, {"copies": 16, "per_nm²": 13.8, "each_further_copy_eV": {"rev-vdW-DF2": -0.61, "r²SCAN+rVV10": -0.61, "optB88-vdW": -0.56, "RPBE": -0.49, "range": "0.12 eV, 21% of their mean size (0.05 eV without RPBE)", "signs": "agree"}, "mean_of_all_copies_eV": {"rev-vdW-DF2": 0.0, "r²SCAN+rVV10": -0.01, "optB88-vdW": -0.01, "RPBE": 0.0}, "in_rev-vdW-DF2": {"copies_by_their_bonds": {"Rh to 4 Rh": 16}, "bonds_to_the_slab_Å": {"Rh–Rh": "2.64"}, "to_the_nearest_other_copy_Å": "2.69 to 2.70", "contacts_of_bonding_length_between_copies": {"Rh–Rh": 32}, "mean_bader_charge_e": -0.04, "work_function_eV": 5.35, "largest_move_of_a_slab_atom_Å": 0.08, "the_last_copy's_wavenumbers_cm-1": "149 149 160", "structure_Å": "Rh 6.74 4.04 1.90; Rh 6.74 9.43 1.90; Rh 9.43 1.35 1.90; Rh 4.04 4.04 1.90; Rh 4.04 9.43 1.90; Rh 9.43 4.04 1.90; Rh 9.43 9.43 1.90; Rh 1.35 1.35 1.90; Rh 6.74 6.74 1.90; Rh 4.04 6.74 1.90; Rh 9.43 6.74 1.90; Rh 1.35 4.04 1.90; Rh 1.35 9.43 1.90; Rh 1.35 6.74 1.90; Rh 4.04 1.35 1.90; Rh 6.74 1.35 1.90"}}, {"copies": 18, "per_nm²": 15.5, "each_further_copy_eV": {"rev-vdW-DF2": 1.47, "r²SCAN+rVV10": 1.37, "optB88-vdW": 1.34, "RPBE": 1.36, "range": "0.13 eV, 9% of their mean size (0.13 eV without RPBE)", "signs": "agree"}, "mean_of_all_copies_eV": {"rev-vdW-DF2": 0.16, "r²SCAN+rVV10": 0.15, "optB88-vdW": 0.14, "RPBE": 0.15}, "in_rev-vdW-DF2": {"copies_by_their_bonds": {"Rh to 2 Rh": 8, "Rh to 4 Rh": 8, "Rh to 3 Rh": 1, "Rh to 1 Rh": 1}, "bonds_to_the_slab_Å": {"Rh–Rh": "2.50 to 3.00"}, "to_the_nearest_other_copy_Å": "2.34 to 2.78", "contacts_of_bonding_length_between_copies": {"Rh–Rh": 49}, "mean_bader_charge_e": -0.04, "work_function_eV": 5.35, "largest_move_of_a_slab_atom_Å": 0.23, "the_last_copy_is_bonded": "Rh to 4 Rh", "the_last_copy's_wavenumbers_cm-1": "112 126 143", "structure_Å": "Rh 9.45 10.68 2.22; Rh 0.99 9.40 1.99; Rh 0.39 4.04 2.24; Rh 9.46 8.20 2.24; Rh 9.43 5.79 2.22; Rh 5.28 4.02 2.24; Rh 7.14 9.46 2.03; Rh 2.80 4.02 2.22; Rh 3.31 10.16 2.35; Rh 4.08 1.71 1.99; Rh 1.28 6.68 1.94; Rh 6.81 6.66 1.97; Rh 4.01 6.33 2.03; Rh 4.95 8.52 2.61; Rh 6.80 1.42 1.94; Rh 7.69 4.05 2.22; Rh 9.43 2.30 2.24; Rh 1.31 1.38 1.95"}}, {"copies": 20, "per_nm²": 17.2, "each_further_copy_eV": {"rev-vdW-DF2": -0.35, "r²SCAN+rVV10": -0.42, "optB88-vdW": -0.31, "RPBE": -0.26, "range": "0.16 eV, 48% of their mean size (0.11 eV without RPBE)", "signs": "agree"}, "mean_of_all_copies_eV": {"rev-vdW-DF2": 0.11, "r²SCAN+rVV10": 0.09, "optB88-vdW": 0.1, "RPBE": 0.11}, "in_rev-vdW-DF2": {"copies_by_their_bonds": {"Rh to 1 Rh": 8, "Rh to 4 Rh": 8, "Rh to 2 Rh": 4}, "bonds_to_the_slab_Å": {"Rh–Rh": "2.54 to 2.69"}, "to_the_nearest_other_copy_Å": "2.49 to 2.54", "contacts_of_bonding_length_between_copies": {"Rh–Rh": 56}, "mean_bader_charge_e": -0.03, "work_function_eV": 5.33, "largest_move_of_a_slab_atom_Å": 0.12, "the_last_copy_is_bonded": "Rh to 2 Rh", "the_last_copy's_wavenumbers_cm-1": "172 178 199", "structure_Å": "Rh 2.09 8.08 2.68; Rh 2.09 10.78 2.68; Rh 8.69 8.09 2.68; Rh 8.69 10.78 2.68; Rh 0.00 1.35 2.16; Rh 0.00 6.74 2.16; Rh 4.15 9.43 1.91; Rh 4.15 6.74 1.91; Rh 4.15 1.35 1.91; Rh 2.09 2.70 2.68; Rh 8.69 5.39 2.68; Rh 6.63 9.43 1.91; Rh 8.69 2.69 2.68; Rh 6.63 1.35 1.91; Rh 0.00 4.04 2.16; Rh 6.63 6.74 1.91; Rh 4.15 4.04 1.91; Rh 6.63 4.04 1.91; Rh 2.09 5.39 2.68; Rh 0.00 9.43 2.16"}}], "denser_layers": "With 21 copies PET-MAD's relaxations left no such layer: a copy rose out of contact with the slab (32 starts). DFT didn't try that count. So the last row is where the search ended, and a real layer may saturate before or after it.", "unevenness": "In rev-vdW-DF2 these counts lie above patches of a thinner and a denser layer: 4 (1.54 eV a cell), 6 (2.17 eV a cell), 8 (1.82 eV a cell), 10 (2.07 eV a cell), 12 (1.73 eV a cell), 14 (1.20 eV a cell), 18 (1.82 eV a cell). Either the copies gather into islands, or the cell or the search missed a lower arrangement.", "lower_structures": ["In rev-vdW-DF2, with 18 in the cell, a start in which a copy rose out of contact with the slab ended 0.95 eV a cell lower, so that layer is at best metastable."], "whether_the_methods_agree_on_further_copies": {"margin_eV": 0.05, "on_each_member's_sign": {"agree": 10, "disagree": 0}, "on_each_pair's_order": {"agree": 43, "disagree": 0, "too_close_to_tell": 2}}, "run_times": ["a search for a fragment's layers with the learned potential PET-MAD (102 atoms): 3,203 s on 16 vCPUs (Intel Xeon).", "anneals by molecular dynamics, and relaxations with a learned potential, and not DFT, 10 runs (81 to 100 atoms): 88 to 136 s each on one shared H100.", "relaxations with a learned potential, and not DFT, 10 runs (81 to 100 atoms): 1 s each on one shared H100.", "rev-vdW-DF2 relaxation of a slab in our DFT code, 30 runs (80 to 100 atoms): 48 to 706 s each on 16 vCPUs (AMD EPYC, Intel Xeon).", "rev-vdW-DF2 single point on a slab in our DFT code, with a search for lower electronic states, 12 runs (80 to 100 atoms): 36 to 1,344 s each on 16 vCPUs (AMD EPYC, Intel Xeon).", "r²SCAN+rVV10 single point on a slab in our DFT code, with a search for lower electronic states, 11 runs (80 to 100 atoms): 157 to 897 s each on 16 vCPUs (AMD EPYC, Intel Xeon).", "optB88-vdW single point on a slab in our DFT code, with a search for lower electronic states, 11 runs (80 to 100 atoms): 67 to 225 s each on 16 vCPUs (AMD EPYC, Intel Xeon).", "RPBE single point on a slab in our DFT code, with a search for lower electronic states, 11 runs (80 to 100 atoms): 44 to 198 s each on 16 vCPUs (AMD EPYC, Intel Xeon).", "rev-vdW-DF2 force constants of an adsorbate by finite differences in our DFT code, 10 runs (81 to 100 atoms): 131 to 285 s each on 16 vCPUs (AMD EPYC, Intel Xeon)."]}